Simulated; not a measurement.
{"title": "First ligand exchange, on hydroxylated monoclinic HfO₂(-111), with 2.3 terminal OH and 2.3 bridging OH per nm²: Si(nPr)(OMe)₃ binds at O–H and loses OMe as MeOH", "sort": "first ligand exchange", "process": "Steps of this sort occur in an inhibitor's adsorption for area-selective deposition. These molecules and this surface are one of many combinations that were calculated for comparison, and need not be a working process.", "equation": "O–H* + Si(nPr)(OMe)₃ → O–Si(nPr)(OMe)₂* + MeOH", "notation": "A star marks what is bound to the surface. nPr is propyl and OMe is methoxo.", "surface": "hydroxylated monoclinic HfO₂(-111), with 2.3 terminal OH and 2.3 bridging OH per nm²", "molecules": ["Si(nPr)(OMe)₃, trimethoxy(propyl)silane", "MeOH, methanol"], "series": [{"series": "on several surfaces: Si(nPr)(OMe)₃ binds at X–H and loses OMe as MeOH", "what_changes": "the surface", "here": "hydroxylated monoclinic HfO₂(-111), with 2.3 terminal OH and 2.3 bridging OH per nm²"}, {"series": "on hydroxylated monoclinic HfO₂(-111), with 2.3 terminal OH and 2.3 bridging OH per nm²: Si(nPr)L₃ binds at O–H and loses L as HL", "what_changes": "the ligand L", "here": "OMe"}, {"series": "on hydroxylated monoclinic HfO₂(-111), with 2.3 terminal OH and 2.3 bridging OH per nm²: a precursor of Si binds at O–H and loses OMe as MeOH", "what_changes": "the rest of the precursor", "here": "Si(nPr)(OMe)₃"}], "method": {"slab": "The slab was cut from the bulk crystal, with 3 trilayers, of which the lowest is held. Water was split on it, at places that were sought with the learned potential PET-MAD and ranked in r²SCAN+rVV10. Its back has the same ending, which is held too. The cell has r²SCAN+rVV10's own lattice constants. A terminal OH can lean over to bridge two Hf at almost no change of energy, so an adsorbate can move it. On the like face of ZrO₂ every OH is bridging. For this record DFT relaxed all but the 45 held atoms of the slab's 126 (Hf₃₆H₁₂O₇₈), in a periodic cell of 11.87 by 12.09 Å at 114° (1.31 nm²) that is 30 Å high.", "dft": "Plane-wave PAW DFT in our DFT code, with a cutoff of 540 eV (around which the plane waves fade out), the Γ point alone, Gaussian smearing of 0.01 eV and a dipole correction. Each gas is one molecule in a box, at the same cutoff. Structures were converged on r²SCAN+rVV10's own forces, to 0.03 eV/Å unless a doubt says otherwise, by our optimiser, in which a learned potential only chooses the next point. Each energy is then a single point with a search for lower electronic states, magnetic ones included. The values in HSE06-D3(BJ), rev-vdW-DF2, RPBE and ωB97M-V are such single points on r²SCAN+rVV10's structures, and not those methods' own minima or saddles. RPBE has no dispersion term, so can put a state that dispersion binds, as it does a large adsorbed molecule, far too high.", "search": "Paths were searched with the potential PET-MAD (PET-MAD-S 1.6, learned from r²SCAN without spin), with D3(BJ) added. From 16 choices of reacting atoms it relaxed 288 poses with the bonds half made, tried to climb from 34 of them to saddles, and drove the bonds from 20 other starts, and found 21 paths, repeats included. The choices were of these sorts: at an OH bonded to one Hf, with that group's own hydrogen; at an OH bonded to two Hf, with that group's own hydrogen; at an OH bonded to two Hf, with the proton of a neighbour, an OH bonded to one Hf; at an OH bonded to one Hf, with the proton of a neighbour, an OH bonded to two Hf; at an O atom bonded to three Hf, with the proton of a neighbour, an OH bonded to two Hf; at an O atom bonded to three Hf, with the proton of a neighbour, an OH bonded to one Hf. A second learned potential made 192 further searches for saddles and relaxed 200 poses of the adsorbed gas. 10 of the lowest paths were then tried in DFT. The record gives one that runs downhill from the gas if there is one, and otherwise the lowest, preferring those without side reactions. Each saddle has a negative curvature in DFT, and was followed down on both sides. A lower path, or another reaction altogether, may exist. Any barrier between the gas and the path's start wasn't searched for in DFT.", "zero_point_terms": "They are harmonic, from the vibrations of 17 atoms at and around the reacting bonds, with all the others held. Each is for r²SCAN+rVV10's own states, and needn't suit a method whose value is between others. None is given for a value whose free molecule isn't wholly among those atoms.", "warnings": "The optimiser's points go through the program's interface for dynamics, which can warn of a trajectory's energy whenever the search jumps to an unrelated structure. A real change of electronic state at a given structure shows against its single point, and is then listed as a doubt."}, "known_errors": ["This sort of step missed our check against measurements. Against 4 measured apparent activation energies, of silanes with silica's OH and of water with Al–CH₃, with zero-point terms added, r²SCAN+rVV10 was off by 0.27 eV on average (31% of their mean size), and too low in 2. On the same structures the error was 0.26 eV (30%) in HSE06-D3(BJ), 0.28 eV (33%) in rev-vdW-DF2, 0.48 eV (56%) in RPBE. Of 5 differences over 0.3 eV between those cases, r²SCAN+rVV10 had the right sign in 3, and was off by 0.45 eV (55%) on average. One reference was measured in supercritical CO₂, and one is our slope through two measured rates. No barrier of a metal precursor, or on a nitride, was checked. As a rough test of energies, one molecule's ligand exchanges in r²SCAN+rVV10 released this share of a whole cycle's measured heat, which includes the film's condensation: 72% for Al₂O₃.", "In 97 random steps of this kind, searched with one potential, a second search with twice the tries found a path more than 0.1 eV lower, or one with no barrier, in 16, where barriers averaged 0.9 eV. Three slower ones hadn't ended, and neither search can find a mechanism that wasn't among its routes.", "On our structures, mostly of non-metals, VASP's single points repeated 133 of r²SCAN+rVV10's barriers to 0.008 eV on average (1% of their mean size), and 159 reaction energies to 0.012 eV (1%). A finer k-mesh moved such values by under 0.01 eV on average (under 1%), and by 0.17 eV at most.", "Energies are electronic ones, extrapolated to no smearing, with no zero-point, thermal or entropy terms and no spin–orbit coupling. They hold for this slab and coverage, and the slab's size wasn't varied for this case."], "doubts": ["Some of these results are doubtful; see the notes after them."], "reacting_bonds": {"site_and_mechanism": "at an O atom bonded to three Hf, with the proton of a neighbour, an OH bonded to one Hf", "bonds_to_form": ["H124–O139", "Si127–O109"], "bonds_to_break": ["O121–H124", "Si127–O139"]}, "outcome": "One saddle was found on the path. The path's largest rise is from the path's end to the products apart.", "values": [{"quantity": "barrier"}, {"quantity": "saddle's energy from the gas"}, {"quantity": "reverse barrier"}, {"quantity": "largest rise", "definition": "Each method's own largest rise from one state to a later one, between the reactants and the products, among the states that it calculated. In r²SCAN+rVV10 it's from the path's end to the products apart.", "eV": {"r²SCAN+rVV10": 1.22, "HSE06-D3(BJ)": 1.15, "rev-vdW-DF2": 1.04, "RPBE": 1.27, "ωB97M-V": 1.22}, "agreement": "The slab's 4 methods with dispersion span 0.18 eV, or 15% of r²SCAN+rVV10's value.", "zero_point_term_to_add_eV": {"r²SCAN+rVV10": -0.08}}, {"quantity": "adsorption energy", "definition": "The energy of the adsorbed complex less that of the reactants apart. It's negative where the gas binds. In that state O109–Si127 formed already, though none of the step's bonds has parted. Places near the reacting sites were searched, and DFT also began from the lowest pose of a separate search over the whole face.", "eV": {"r²SCAN+rVV10": -2.32, "HSE06-D3(BJ)": -2.41, "rev-vdW-DF2": -1.85, "RPBE": 0.47, "ωB97M-V": -2.39}, "agreement": "The slab's 4 methods with dispersion agree on the sign, and span 0.56 eV, or 24% of r²SCAN+rVV10's value. RPBE, without dispersion, has the opposite sign to r²SCAN+rVV10."}, {"quantity": "reaction energy", "definition": "The energy of the products apart less that of the reactants apart. It's negative where the step releases energy. The surface after was relaxed from this path's end, and may not be in its lowest form.", "eV": {"r²SCAN+rVV10": -1.67, "HSE06-D3(BJ)": -1.82, "rev-vdW-DF2": -1.28, "RPBE": 0.3, "ωB97M-V": -1.79}, "agreement": "The slab's 4 methods with dispersion agree on the sign, and span 0.54 eV, or 32% of r²SCAN+rVV10's value. RPBE, without dispersion, has the opposite sign to r²SCAN+rVV10."}, {"quantity": "reaction energy to the lowest product found", "definition": "The same equation's energy, to the lowest product of a separate search over sites and conformers, which a learned potential proposed and DFT relaxed. No path to that product was calculated. This case's series take this value. Its route or site, before it relaxed: at an O atom bonded to three Hf, with the proton of a neighbour, an OH bonded to one Hf.", "eV": {"r²SCAN+rVV10": -1.97, "HSE06-D3(BJ)": -2.13, "rev-vdW-DF2": -1.62, "RPBE": -0.25, "ωB97M-V": -2.08}, "agreement": "The slab's 4 methods with dispersion agree on the sign, and span 0.51 eV, or 26% of r²SCAN+rVV10's value. RPBE, without dispersion, has the same sign as r²SCAN+rVV10."}, {"quantity": "reaction energy before anything leaves", "definition": "The energy of the path's end less that of the reactants apart.", "eV": {"r²SCAN+rVV10": -2.89, "HSE06-D3(BJ)": -2.98, "rev-vdW-DF2": -2.33, "RPBE": -0.02, "ωB97M-V": -3.01}, "agreement": "The slab's 4 methods with dispersion agree on the sign, and span 0.68 eV, or 24% of r²SCAN+rVV10's value."}, {"quantity": "desorption energy of what leaves", "definition": "The energy of the products apart less that of the path's end. It includes the surface's relaxation afterwards, and no barrier to it was searched for.", "eV": {"r²SCAN+rVV10": 1.22, "HSE06-D3(BJ)": 1.15, "rev-vdW-DF2": 1.04, "RPBE": 0.33, "ωB97M-V": 1.22}, "agreement": "The slab's 4 methods with dispersion agree on the sign, and span 0.18 eV, or 15% of r²SCAN+rVV10's value. RPBE, without dispersion, has the same sign as r²SCAN+rVV10.", "zero_point_term_to_add_eV": {"r²SCAN+rVV10": -0.08}}], "states": {"about": "All of these are r²SCAN+rVV10's, unless a key names another method. An atom's number is its place in the cell, and a bonded neighbour is any atom within about 1.3 times the sum of the covalent radii, which at a saddle can be a mere contact. Energies count from the surface before the step, with any arriving gas far away. An imaginary wavenumber is from DFT's curvature along a direction that the optimiser's model gave, so its size is a lower limit. Stiff vibrations are the harmonic ones above 1300 cm⁻¹, of the atoms around the reacting bonds alone. A slab's gap and edges are those of the whole thin slab at its k-points, surface states and underside included, so they aren't the material's own. Where a molecule has no bound empty level, its LUMO is a state of its box. The dipole is the whole cell's, and is positive where its positive end is on top.", "in_order": [{"state": "the surface before the step", "is": "a minimum", "lengths_Å": {"O121–H124": 0.96}, "stiff_vibrations_per_cm": [3843], "bonded_neighbours_Å": {"O121": "H124 0.96, Hf97 2.03", "H124": "O121 0.96"}, "bader_charges_e": {"O109": -1.38, "O121": -1.25, "H124": 0.57}, "gap_eV": {"r²SCAN+rVV10": 4.86, "HSE06-D3(BJ)": 5.98}, "band_edges_from_the_vacuum_eV": {"r²SCAN+rVV10": {"highest_filled": -7.01, "lowest_empty": -2.15}, "HSE06-D3(BJ)": {"highest_filled": -7.74, "lowest_empty": -1.76}}, "dipole_e_Å": 0.01}, {"state": "the arriving gas", "is": "a molecule of SiC₆H₁₆O₃", "lengths_Å": {"Si127–O139": 1.64}, "bonded_neighbours_Å": {"Si127": "O149 1.63, O144 1.63, O139 1.64, C130 1.85", "O139": "C138 1.42, Si127 1.64"}, "bader_charges_e": {"Si127": 3.23, "O139": -1.42}, "homo_lumo_gap_eV": {"r²SCAN+rVV10": 6.5, "HSE06-D3(BJ)": 6.95}}, {"state": "the adsorbed complex", "is": "a minimum off the path, the lowest that was found with the gas whole, which may lie at another site", "energy_eV": -2.32, "lengths_Å": {"Si127–O139": 1.81, "Si127–O109": 1.73, "O149–Hf107": 2.14}, "bonded_neighbours_Å": {"Hf107": "O96 2.01, O83 2.10, O85 2.13, O149 2.14, O116 2.16, O114 2.19, O109 2.30", "Si127": "O144 1.68, O109 1.73, O139 1.81, O149 1.85, C130 1.89", "O149": "C148 1.43, Si127 1.85, Hf107 2.14"}, "bader_charges_e": {"Hf107": 2.73, "O109": -1.53, "Si127": 3.2, "O139": -1.37, "O149": -1.34, "sum over the atoms from the gas": 0.13}, "gap_eV": {"r²SCAN+rVV10": 4.69, "HSE06-D3(BJ)": 5.78}, "dipole_e_Å": 0.4}, {"state": "the path's start", "is": "a minimum", "energy_eV": -2.02, "lengths_Å": {"H124–O139": 2.02, "Si127–O109": 1.88, "O121–H124": 0.96, "Si127–O139": 1.72}, "bonded_neighbours_Å": {"O121": "H124 0.96, Si127 1.93, Hf97 2.08", "H124": "O121 0.96", "Si127": "O139 1.72, O149 1.81, O144 1.85, O109 1.88, O121 1.93, C130 1.92", "O139": "C138 1.40, Si127 1.72"}, "bader_charges_e": {"O109": -1.46, "O121": -1.36, "H124": 0.61, "Si127": 3.23, "O139": -1.4, "sum over the atoms from the gas": 0.11}, "gap_eV": {"r²SCAN+rVV10": 3.77, "HSE06-D3(BJ)": 4.8}, "dipole_e_Å": 0.2}, {"state": "the saddle", "is": "a saddle", "energy_eV": -1.49, "lengths_Å": {"H124–O139": 1.14, "Si127–O109": 1.78, "O121–H124": 1.27, "Si127–O139": 1.9}, "angles_deg": {"O121–H124–O139": 128, "Si127–O139–H124": 81, "O139–Si127–O109": 156}, "imaginary_wavenumber_per_cm": 914, "bonded_neighbours_Å": {"O121": "Si127 1.85, Hf97 2.02", "H124": "O139 1.14", "Si127": "O109 1.78, O149 1.80, O144 1.84, O121 1.85, O139 1.90, C130 1.91", "O139": "H124 1.14, C138 1.41, Si127 1.90"}, "bader_charges_e": {"O109": -1.5, "O121": -1.43, "H124": 0.64, "Si127": 3.22, "O139": -1.33}, "gap_eV": {"r²SCAN+rVV10": 4.2, "HSE06-D3(BJ)": 5.22}, "dipole_e_Å": 0.49}, {"state": "the path's end", "is": "a minimum", "energy_eV": -2.89, "lengths_Å": {"H124–O139": 0.97, "Si127–O109": 1.71, "O121–H124": 4.09, "Si127–O139": 5.56}, "bonded_neighbours_Å": {"O121": "Si127 1.66, Hf97 2.06", "H124": "O139 0.97", "Si127": "O121 1.66, O109 1.71, O149 1.81, O144 1.84, C130 1.90, Hf97 2.92", "O139": "H124 0.97, C138 1.44, Hf108 2.26"}, "bader_charges_e": {"O109": -1.52, "O121": -1.51, "H124": 0.61, "Si127": 3.2, "O139": -1.17}, "gap_eV": {"r²SCAN+rVV10": 4.84, "HSE06-D3(BJ)": 5.9}, "dipole_e_Å": 0.62}, {"state": "the surface after the step", "is": "a minimum", "lengths_Å": {"Si127–O109": 1.71}, "stiff_vibrations_per_cm": [1432, 2983, 3044], "bonded_neighbours_Å": {"O121": "Si127 1.66, Hf97 2.05", "Si127": "O121 1.66, O109 1.71, O149 1.81, O144 1.84, C130 1.90, Hf97 2.91"}, "bader_charges_e": {"O109": -1.52, "O121": -1.51, "Si127": 3.2}, "gap_eV": {"r²SCAN+rVV10": 4.67, "HSE06-D3(BJ)": 5.74}, "band_edges_from_the_vacuum_eV": {"r²SCAN+rVV10": {"highest_filled": -6.48, "lowest_empty": -1.81}, "HSE06-D3(BJ)": {"highest_filled": -7.16, "lowest_empty": -1.42}}, "dipole_e_Å": 0.29}, {"state": "the leaving gas", "is": "a molecule of CH₄O", "lengths_Å": {"H124–O139": 0.96}, "stiff_vibrations_per_cm": [1376, 1475, 1495, 1508, 2989, 3037, 3113, 3832], "bonded_neighbours_Å": {"H124": "O139 0.96", "O139": "H124 0.96, C138 1.42"}, "bader_charges_e": {"H124": 0.56, "O139": -1.11}, "homo_lumo_gap_eV": {"r²SCAN+rVV10": 6.43, "HSE06-D3(BJ)": 7.07}}]}, "structures": {"about": "Positions in Å of the reacting groups and the atoms that hold them, with the vacuum along +z. The slab is periodic in its plane, so two bonded atoms may be printed a cell apart. The minima and saddles are r²SCAN+rVV10's."}, "notes_on_the_results": {"doubts": ["Another proposed path, which might be lower, came to nothing in DFT. A fragment took another site first."]}, "run_times": ["search for the step's paths with the learned potential PET-MAD and D3(BJ) (152 atoms): 15,994 s on 16 vCPUs (AMD EPYC).", "first guesses at the step's saddles with the learned potential PET-MAD and D3(BJ) (152 atoms): 964 s on 16 vCPUs (AMD EPYC).", "searches for saddles and their ends with a learned potential, and not DFT, 3 runs (152 atoms): 27 to 705 s each on one shared H100.", "turning groups about their bonds, with no energies: 3 s on 4 vCPUs (AMD EPYC).", "relaxations with a learned potential, and not DFT, 2 runs (146 to 152 atoms): 34 to 81 s each on one shared H100.", "checks of the proposed structures with the learned potential PET-MAD and D3(BJ), 2 runs (152 atoms): 64 to 1,909 s each on 8 vCPUs (AMD EPYC).", "r²SCAN+rVV10 relaxation in our DFT code, with the learned potential PET-MAD choosing the steps, 11 runs (126 to 152 atoms): 46 to 235 s each on 16 vCPUs (AMD EPYC, AMD EPYC 9755, Intel Xeon).", "r²SCAN+rVV10 single point in our DFT code, with a search for lower electronic states, 14 runs (126 to 152 atoms): 105 to 837 s each on 16 vCPUs (AMD EPYC, AMD EPYC 9755, Intel Xeon).", "r²SCAN+rVV10 relaxation of a molecule in our DFT code, with the learned potential PET-MAD choosing the steps, 3 runs (6 to 26 atoms): 27 to 72 s each on 8 vCPUs (AMD EPYC, Intel Xeon).", "r²SCAN+rVV10 single point of a molecule in our DFT code, with a search for lower electronic states, 3 runs (6 to 26 atoms): 22 to 53 s each on 8 vCPUs (AMD EPYC, AMD EPYC 9755).", "r²SCAN+rVV10 search for saddles and their ends in our DFT code, with the learned potential PET-MAD choosing the steps (152 atoms): 6,895 s on 16 vCPUs (AMD EPYC).", "search for the lowest product with the learned potential PET-MAD and D3(BJ) (152 atoms): 1,556 s on 16 vCPUs (AMD EPYC).", "relaxations with the learned potential PET-MAD and D3(BJ) (146 atoms): 229 s on 16 vCPUs (AMD EPYC).", "rev-vdW-DF2 single point in our DFT code, with a search for lower electronic states, 2 runs (126 to 146 atoms): 72 to 189 s each on 16 vCPUs (AMD EPYC, AMD EPYC 9755).", "RPBE single point in our DFT code, with a search for lower electronic states, 2 runs (126 to 146 atoms): 60 to 222 s each on 16 vCPUs (AMD EPYC, Intel Xeon).", "HSE06-D3(BJ) single point in our DFT code, with a search for lower electronic states (146 atoms): 2,393 s on 16 vCPUs (Intel Xeon).", "ωB97M-V single point in our DFT code, with a search for lower electronic states (146 atoms): 6,077 s on 16 vCPUs (AMD EPYC 9755).", "rev-vdW-DF2 single point of a molecule in our DFT code, with a search for lower electronic states, 2 runs (6 to 26 atoms): 23 to 43 s each on 8 vCPUs (AMD EPYC, Intel Xeon).", "RPBE single point of a molecule in our DFT code, with a search for lower electronic states, 2 runs (6 to 26 atoms): 14 to 32 s each on 8 vCPUs (AMD EPYC, Intel Xeon).", "HSE06-D3(BJ) single point of a molecule in our DFT code, with a search for lower electronic states (26 atoms): 15 s on one H200.", "ωB97M-V single point of a molecule in our DFT code, with a search for lower electronic states (26 atoms): 16 s on one H200.", "HSE06-D3(BJ) single point of a molecule in our DFT code, with a search for lower electronic states (6 atoms): 24 s on 8 vCPUs (Intel Xeon).", "ωB97M-V single point of a molecule in our DFT code, with a search for lower electronic states (6 atoms): 50 s on 8 vCPUs (AMD EPYC).", "HSE06-D3(BJ) single point in our DFT code, with a search for lower electronic states (126 atoms): 18 s on one H200.", "ωB97M-V single point in our DFT code, with a search for lower electronic states (126 atoms): 56 s on one H200.", "rev-vdW-DF2 single points on 5 structures in our DFT code, with a search for lower electronic states (152 atoms): 775 s on 16 vCPUs (AMD EPYC 9755).", "RPBE single points on 5 structures in our DFT code, with a search for lower electronic states (152 atoms): 612 s on 16 vCPUs (AMD EPYC 9755).", "HSE06-D3(BJ) single points on 5 structures in our DFT code, with a search for lower electronic states (152 atoms): 115 s on one H100.", "ωB97M-V single points on 5 structures in our DFT code, with a search for lower electronic states (152 atoms): 302 s on one H100.", "r²SCAN+rVV10 force constants by finite differences in our DFT code, 6 runs (126 to 152 atoms): 440 to 4,471 s each on 16 vCPUs (AMD EPYC, AMD EPYC 9755, Intel Xeon).", "r²SCAN+rVV10 force constants by finite differences in our DFT code, 2 runs (6 to 26 atoms): 142 to 977 s each on 8 vCPUs (AMD EPYC, Intel Xeon).", "search for paths from the adsorbed complex with the learned potential PET-MAD and D3(BJ) (152 atoms): 5,024 s on 8 vCPUs (AMD EPYC 9755).", "r²SCAN+rVV10 search for a saddle in our DFT code, with the learned potential PET-MAD choosing the steps (152 atoms): 321 s on 16 vCPUs (AMD EPYC 9755)."]}